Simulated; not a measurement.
{"formula": "Sr2SiSe2S2", "space_group": "P2_1/m", "property": "band gap under pressure", "method": {"name": "r²SCAN+rVV10, from cells of slightly less and more volume with the shape and atoms relaxed, at 0 K", "program": "dft", "known_error": "In our tests of r²SCAN on nine mostly stiff crystals without moments, the gap's dE/d ln V was on average 1.0 eV from the measured one and its dE/dP 7 meV per GPa, though a soft crystal's error per GPa can be many times that."}, "notes": ["The remaining notes are on the crystal's structure and ground state.", "The gap in r²SCAN+rVV10 is typically 20 to 30% too narrow, by our tests."], "caution": "Some of these results are doubtful; see the notes after them.", "structure": {"cell": {"a": 6.773, "b": 6.647, "c": 8.355, "beta": 108.03}, "sites": [["Sr", "2e", 0.219, 0.25, 0.0514], ["Sr", "2e", 0.2517, 0.25, 0.5631], ["Si", "2e", 0.7838, 0.25, 0.2013], ["Se", "2e", 0.591, 0.25, 0.3802], ["Se", "2e", 0.6127, 0.25, 0.9221], ["S", "4f", 0.0112, 0.5011, 0.7425]], "relaxed_in": "r²SCAN+rVV10", "starting_structure": "a guess, made by putting other elements into another crystal's structure, and relaxing or resizing it with learned potentials"}, "values": {"gap_slope_with_pressure_meV_per_GPa": -68.4, "gap_slope_with_log_volume_eV": 2.76, "least_direct_gap_slope_with_log_volume_eV": null, "hydrostatic_bulk_modulus_GPa": 40.4}, "ground_state": {"method": "r²SCAN+rVV10", "program": "dft", "energy_above_hull_meV_per_atom": 0, "band_gap_eV": 2.7, "magnetic_order": "none"}, "notes_on_the_results": {"notes": ["With 2% less and more volume (steps of 0.02 in ln V), and the shape and atoms relaxed, the pressure changes by +0.85 and −0.77 GPa, which is a bulk modulus of 40.4 GPa. Each 1% of volume changes a by 0.33%, b by 0.35% and c by 0.29%, and the angles too.", "The r²SCAN+rVV10 gap changes by −57 meV when squeezed and by +53 meV when stretched, so dE/d ln V is 2.76 eV and dE/dP is −68.4 meV per GPa.", "The least direct gap changes by −19 meV when squeezed and by +8 meV when stretched. Those make no single slope. The squeezed side alone gives a dE/d ln V of 0.93 eV and the stretched side 0.39, and neither counts as a result."]}, "run_times": {"this_property": ["r²SCAN+rVV10 relaxation in a fixed cell, 7 runs (14 atoms, 120 k-points): from 19 s (3 steps) to 87 s (4 steps) on 16 vCPUs (AMD EPYC), summing to 4.0 min.", "r²SCAN+rVV10 single point with band energies, 3 runs (14 atoms, 24 k-points, bands at 51 k-points): 10 to 13 s each on 16 vCPUs (AMD EPYC), summing to 33 s.", "Together these used 74 vCPU-minutes."]}}